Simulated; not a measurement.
{"material": "A free film of polar orthorhombic (Pmn2₁) HfO2 with (010) faces, 5 layers of cations thick, at its crystal's own lattice, bare", "series": ["A free film of HfO2 with faces that come from the fluorite cube's {100}, 5 layers of cations thick, at its crystal's own lattice, bare. What changes is the phase and its face.", "A free film of polar orthorhombic (Pmn2₁) HfO2 with (010) faces, at its crystal's own lattice, bare. What changes is the thickness."], "method": "Plane-wave PAW DFT in VASP 6.6.1, with static nuclei and a 600 eV cutoff, on a neutral periodic film of Hf10O20 with 14 Å of vacuum and a dipole correction. It was cut from the crystal's r²SCAN+rVV10 structure (indexed on a cell of 3.406, 5.131 and 3.787 Å at 90.0°, 90.0° and 90.0°), with a face of 5.093 × 5.093 Å at 96.1°. Energies are on a 2×2 k-mesh that is shifted off Γ. Levels are on a 2×2 one with Γ, which can miss a band's edge, and so are HSE06's energies, as differences from r²SCAN+rVV10's. One-shot HSE06 is HSE06's energy and levels on r²SCAN+rVV10's orbitals, without self-consistency. There is no vibrational energy, substrate or electrode. The learned potential PET-MAD, with an electrostatic term of ours, relaxed 581 arrangements of a face on 1 cut between the layers of cations, with the inside held, and then 18 whole films. It also relaxed 1 start made from the forms that like films take at another thickness or strain, in a smaller cell or in a like compound. With steps from PET-MAD, r²SCAN+rVV10 relaxed 1 structure. No larger cell was searched, and no other phase unless this film or a like one fell into it. Every atom was free, with no symmetry. The other functionals' values are single points on that structure and on its crystal's. By our own marks, a film keeps its phase if at most a twentieth of its middle layers' bonds break, as few are new, and as vectors they lie within 0.35 Å of the crystal's on average. A bond that moves by over 1.2 Å counts as broken.", "known_errors": ["r²SCAN+rVV10's bare surface energies, as means over Wulff shapes, against 17 measured on oxides, nearly all by calorimetry on powders: 28% off on average (our mark is 25%), and 7 are too large in size; the changes between them are 79% off (mark 50%), and 37 of 49 go the right way. This missed our marks. The measurements disagree too: monoclinic ZrO2 has 3.45 J/m² by its heat of solution (Radha et al., 2009), and 1.93 by that of adsorbing water (Drazin and Castro, 2015).", "r²SCAN+rVV10's shifts of the outer atoms, against 18 from diffraction on TiO2, Al2O3, MgO and ZnO: 64% off on average (our mark is 40%), and 12 are too large in size; 16 of 18 have the right sign. This missed our marks.", "The crystals' ionisation energies in HSE06, one-shot or self-consistent, against 9 from photoemission on oxides and GaN: 7% off on average (our mark is 10%), and 3 are too large in size; the changes between them are 71% off (mark 50%), and 24 of 27 go the right way. This missed our marks.", "A search with twice the effort, from another seed, found a lower form, by over 0.02 J/m², in 0 of 40 bare films that keep their phase. The largest gain was 0.00 J/m², or 0% of their mean surface energy.", "The records give the forms so found, but a film with no such start may have missed as much.", "In PBEsol, Quantum ESPRESSO's energies for each area differ from VASP's by 1.1% on average, in 82 of our bare films.", "On average over the 348 of our bare HfO2 films that had both, one-shot HSE06 differs from self-consistent HSE06 by 0.3% in the energy for each area, +0.05 eV (+0.6%) in the ionisation energy and +0.13 eV (+2.5%) in the gap.", "Another code, our DFT code, with its own PAW files, puts the polar, antipolar and tetragonal crystals' r²SCAN+rVV10 energies over the monoclinic's within 2.1 meV per cation of VASP's, and within 3.5%."], "thickness_at_the_crystal's_density_nm": 1.28, "r²SCAN+rVV10_phase": "Of the 28 bonds that its middle has as cut, it has broken 0, and it has made 0 new. As vectors they lie 0.06 Å from the crystal's. The coordination there is 6.4. So it keeps its phase.", "energies": {"about": "The film's energy over that of its crystal, for the area of its two faces, so it's their mean.", "surface_energy_J_per_m2": {"r²SCAN+rVV10": 1.881, "r²SCAN": 1.596, "PBEsol": 1.528, "LDA": 1.822, "one-shot HSE06": 1.42, "HSE06": 1.416, "spread_as_percent_of_the_main_value": 25}, "the_compound's_usual_phase": "monoclinic (P2₁/c)", "the_film's_energy_over_that_phase's_crystal_meV_per_cation": {"r²SCAN+rVV10": 715.7, "r²SCAN": 639.1, "PBEsol": 607.3, "LDA": 687.8, "one-shot HSE06": 593.5, "HSE06": 591.5}, "its_own_crystal's_part_of_that_meV_per_cation": {"r²SCAN+rVV10": 109.9, "r²SCAN": 125.0, "PBEsol": 115.1, "LDA": 101.0, "one-shot HSE06": 136.2, "HSE06": 135.6}}, "r²SCAN+rVV10_stress": {"about": "The film's stress beyond its crystal's, as the mean of its two faces. It's positive where a face would shrink, and x is along the cell's first axis.", "surface_stress_N_per_m": {"xx": 1.98, "yy": 1.31, "xy": -3.15}}, "r²SCAN+rVV10_polarisation": {"cations'_mean_shift_against_the_anions_along_x_y_and_the_normal_A": {"in_the_crystal": [0.233, -0.21, 0.0], "in_the_film's_middle": [0.211, -0.19, -0.004]}, "about_that_shift": "The film's is the crystal's, plus the mean change in each middle cation's offset from the centre of the 8 anions that are its nearest in the unstrained crystal. ", "that_shift_in_the_middle_along_the_crystal's_as_percent_of_it": 90}, "levels_eV": {"the_top's_vacuum_over_the_bottom's": {"r²SCAN+rVV10": -0.66, "r²SCAN": -0.67, "PBEsol": -0.59, "LDA": -0.58, "HSE06": -0.71}, "about_the_edges": "Against the vacuum beside each face. The film's own edges are its last filled and first empty levels, wherever in the film they lie. The crystal's edges are those of the bulk, placed by the mean potential at the middle layers' cations, so they leave out surface states and confinement. The levels' k-mesh misses the film's lowest empty level, so its electron affinity and gap aren't given. The levels' k-mesh misses the crystal's lowest empty level, so its electron affinity and gap aren't given.", "the_film's_own_edges": {"r²SCAN+rVV10": {"top": {"ionisation_energy": 7.07}, "bottom": {"ionisation_energy": 7.73}}, "one-shot HSE06": {"top": {"ionisation_energy": 7.81}, "bottom": {"ionisation_energy": 8.46}}, "HSE06": {"top": {"ionisation_energy": 7.72}, "bottom": {"ionisation_energy": 8.43}}}, "the_crystal's_edges": {"r²SCAN+rVV10": {"top": {"ionisation_energy": 7.77}, "bottom": {"ionisation_energy": 8.43}}, "one-shot HSE06": {"top": {"ionisation_energy": 8.53}, "bottom": {"ionisation_energy": 9.19}}, "HSE06": {"top": {"ionisation_energy": 8.5}, "bottom": {"ionisation_energy": 9.21}}}}, "r²SCAN+rVV10_structure": {"about": "Coordinations are Hoppe's effective ones, with their weighted bond lengths. An anion's charge is Bader's, with its hydrogens'. A face's anions are those down to 1.2 Å under its outer layer of cations.", "space_group_within_0.05_A": "Pm", "its_cut_leaves_two_like_faces": false, "the_crystal": {"coordination": 6.7, "bond_A": 2.128, "bader_charge_e": 2.66, "anions": ["4 O on 3 cations at 2.09 Å, -1.31 e", "4 O on 4 cations at 2.19 Å, -1.34 e"]}, "layers_of_cations_from_the_top": {"coordination": [4.7, 6.4, 6.4, 6.2, 5.1], "bond_A": [2.034, 2.107, 2.121, 2.111, 2.063], "bader_charge_e": [2.55, 2.64, 2.65, 2.65, 2.6]}, "spacings_between_them_A": [2.849, 2.443, 2.706, 2.461], "their_changes_from_the_crystal's_percent": [5.7, 0.3, 0.3, 1.1], "each_face's_anions_and_any_foreign_ones_inside": {"top": ["2 O on 2 cations at 2.05 Å, -1.29 e", "2 O on 3 cations at 2.05 Å, -1.27 e"], "bottom": ["2 O on 2 cations at 1.98 Å, -1.24 e", "2 O on 4 cations at 2.21 Å, -1.35 e"]}, "cell_A": [[5.093, 0.0, 0.0], [-0.539, 5.065, 0.0], [0.0, 0.0, 26.3]], "fractional_positions": {"O": "0.4114 0.5866 0.7334; 0.9114 0.0866 0.7334; 0.8667 0.6314 0.6673; 0.3667 0.1314 0.6673; 0.3200 0.6781 0.6320; 0.8200 0.1781 0.6320; 0.2611 0.2369 0.5611; 0.7611 0.7369 0.5611; 0.2541 0.7440 0.5360; 0.7541 0.2440 0.5360; 0.6831 0.8149 0.4648; 0.1831 0.3149 0.4648; 0.1847 0.8133 0.4359; 0.6847 0.3133 0.4359; 0.2521 0.2459 0.3660; 0.7521 0.7459 0.3660; 0.2557 0.7423 0.3371; 0.7557 0.2423 0.3371; 0.2563 0.2416 0.2666; 0.7563 0.7416 0.2666", "Hf": "0.1706 0.8275 0.7030; 0.6706 0.3275 0.7030; 0.5080 0.9900 0.5947; 0.0080 0.4900 0.5947; 0.0082 0.9898 0.5018; 0.5082 0.4898 0.5018; 0.5067 0.9913 0.3989; 0.0067 0.4913 0.3989; 0.0057 0.9923 0.3054; 0.5057 0.4923 0.3054"}}, "run_times": ["a crystal's r²SCAN+rVV10 relaxation in VASP, with steps from PET-MAD (12 atoms): 437 s on 8 vCPUs (AMD EPYC).", "a search of the faces with the learned potential PET-MAD, 2 runs (30 atoms): 94 to 1,026 s each on 16 vCPUs (AMD EPYC, Intel Xeon).", "a film's r²SCAN+rVV10 relaxation in VASP, with steps from PET-MAD (30 atoms): 384 s on 16 vCPUs (AMD EPYC).", "relaxations with the learned potential PET-MAD (30 atoms): 70 s on 8 vCPUs (AMD EPYC).", "a film's single points in VASP, in r²SCAN+rVV10, r²SCAN, PBEsol and the LDA, with Bader's charges by critic2 (30 atoms): 482 s on 16 vCPUs (AMD EPYC).", "a film's one-shot HSE06 single point in VASP, after one in r²SCAN+rVV10 (30 atoms): 214 s on 16 vCPUs (AMD EPYC).", "a film's HSE06 single point in VASP, after one in r²SCAN+rVV10 (30 atoms): 1,909 s on 16 vCPUs (AMD EPYC).", "a crystal's single points in VASP, in r²SCAN+rVV10, r²SCAN, PBEsol and the LDA, with Bader's charges by critic2, 2 runs (12 atoms): 183 to 302 s each on 8 vCPUs (AMD EPYC).", "a crystal's one-shot HSE06 single point in VASP, after one in r²SCAN+rVV10, 3 runs (12 atoms): 73 to 155 s each on 8 vCPUs (AMD EPYC, Intel Xeon).", "a crystal's HSE06 single point in VASP, after one in r²SCAN+rVV10 (12 atoms): 476 s on 16 vCPUs (AMD EPYC).", "a crystal's HSE06 single point in VASP, after one in r²SCAN+rVV10, 2 runs (12 atoms): 583 to 634 s each on 32 vCPUs (AMD EPYC).", "a crystal's r²SCAN+rVV10 relaxation in VASP, with steps from PET-MAD (12 atoms): 473 s on 16 vCPUs (AMD EPYC).", "a crystal's single points in VASP, in r²SCAN+rVV10, r²SCAN, PBEsol and the LDA, with Bader's charges by critic2 (12 atoms): 176 s on 16 vCPUs (AMD EPYC)."]}